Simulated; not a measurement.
{"formula": "C17H17BrN2", "space_group": "P-1", "property": "effective masses", "method": {"name": "r²SCAN+rVV10 without spin–orbit coupling or phonons, as the bare bands' conductivity masses, averaged over each edge's carriers at 300 K", "program": "The DFT code and BoltzTraP2 26.3.1"}, "notes": ["A carrier's mass is the harmonic mean over directions.", "The distance to the next band is the least at one k-point, among the states within 0.1 eV of the edge.", "A density-of-states mass gives the effective density of states at 300 K, and can lie under the conductivity mass where a band isn't parabolic.", "Values are capped at 50 mₑ. A heavier mass is only rough, and the interpolation's noise can make it far too light.", "Coordinates of k are in the reciprocal axes of the conventional cell.", "The remaining notes are on the crystal's structure and ground state.", "In a crystal of molecules, the gap in r²SCAN+rVV10 was typically 35 to 45% narrower than by G₀W₀ in our tests."], "values": {"electron_mass_mₑ": 5.1, "electron_masses_by_direction_mₑ": {"at 10° from a": 3.9, "at 14° from the normal to the ab plane": 5.4, "at 5° from the normal to the ac plane": 6.6}, "electron_density_of_states_mass_mₑ": 5.4, "effective_density_of_conduction_states_at_300_K_per_cm3": 3.2e+20, "conduction_bottom_at": "near k = (0.05, 0.55, 0.33)", "distance_to_the_next_conduction_band_eV": 0.0, "hole_mass_mₑ": 15, "hole_masses_by_direction_mₑ": {"at 2° from a": 7.5, "at 15° from the normal to the ab plane": 16, "at 2° from the normal to the ac plane": "over 50"}, "hole_density_of_states_mass_mₑ": 8.2, "effective_density_of_valence_states_at_300_K_per_cm3": 5.9e+20, "valence_top_at": "zone-boundary point k = (0.5, 0, 0)", "distance_to_the_next_valence_band_eV": 0.0}, "structure": {"cell": {"a": 6.95, "b": 9.215, "c": 11.274, "alpha": 76.17, "beta": 73.39, "gamma": 86.02}, "sites": [["C", "2i", 0.0055, 0.0031, 0.1555], ["C", "2i", 0.054, 0.3764, 0.2573], ["C", "2i", 0.0677, 0.0608, 0.6172], ["C", "2i", 0.0574, 0.9271, 0.2644], ["C", "2i", 0.0814, 0.4573, 0.3413], ["C", "2i", 0.1186, 0.4324, 0.1263], ["C", "2i", 0.1695, 0.9125, 0.8368], ["C", "2i", 0.1689, 0.5971, 0.2899], ["C", "2i", 0.212, 0.5717, 0.0748], ["C", "2i", 0.2401, 0.973, 0.6076], ["C", "2i", 0.2314, 0.6545, 0.1584], ["C", "2i", 0.2515, 0.8386, 0.2552], ["C", "2i", 0.2897, 0.9006, 0.718], ["C", "2i", 0.358, 0.3293, 0.8209], ["C", "2i", 0.3925, 0.6469, 0.4056], ["C", "2i", 0.3997, 0.3063, 0.6855], ["C", "2i", 0.4533, 0.2141, 0.9102], ["H", "2i", -0.0165, 0.2675, 0.2947], ["H", "2i", 0.0309, 0.1213, 0.5315], ["H", "2i", 0.0356, 0.4103, 0.4431], ["H", "2i", 0.0957, 0.3671, 0.0634], ["H", "2i", 0.1035, 0.9945, 0.0638], ["H", "2i", 0.2113, 0.8575, 0.9223], ["H", "2i", 0.1952, 0.3229, 0.8637], ["H", "2i", 0.2685, 0.6122, -0.0273], ["H", "2i", 0.3344, 0.9625, 0.5153], ["H", "2i", 0.2892, 0.3704, 0.6416], ["H", "2i", 0.3641, 0.9071, 0.2665], ["H", "2i", 0.3736, 0.6866, 0.4925], ["H", "2i", 0.3709, 0.1895, 0.6906], ["H", "2i", 0.3824, 0.5251, 0.4338], ["H", "2i", 0.402, 0.4423, 0.8178], ["H", "2i", 0.3963, 0.1021, 0.9225], ["H", "2i", 0.4119, 0.2399, 1.0041], ["N", "2i", 0.2188, 0.698, 0.3543], ["N", "2i", 0.3248, 0.7962, 0.1312], ["Br", "2i", 0.4732, 0.2183, 0.2915]], "relaxed_in": "r²SCAN+rVV10", "starting_structure": "a measured one from the Crystallography Open Database"}, "ground_state": {"method": "r²SCAN+rVV10", "program": "dft", "energy_above_hull_meV_per_atom": 213, "magnetic_order": "none"}, "notes_on_the_results": {"notes": ["Holes, whose edge lies at the zone-boundary point k = (0.5, 0, 0): 7.52 mₑ at 2° from a, 15.9 at 15° from the normal to the ab plane and 150 at 2° from the normal to the ac plane, with a harmonic mean of 14.8. Their density-of-states mass, with all bands and valleys, is 8.19 mₑ. At the edge's own wavevector, the next band lies 0.14 eV lower. Among the states within 0.1 eV of the edge, that vertical distance falls to zero."], "on_the_method": {"known_error": "We have no test on crystals of molecules or on bands as narrow as its electrons' and holes', whose masses depend strongly on the functional, and whose real carriers often hop as small polarons."}}, "run_times": {"this_property": ["r²SCAN+rVV10 single point with band energies, 6 runs (74 atoms, 18 k-points): from 13 s (bands at 1 k-point) to 1.7 min (bands at 320 k-points) on 16 vCPUs, summing to 5.4 min.", "BoltzTraP2, band interpolation and Boltzmann transport (74 atoms, 8 bands, 519 irreducible k-points): 7 s on 4 vCPUs (AMD EPYC).", "Together these used 87 vCPU-minutes."]}}